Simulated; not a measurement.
{"formula": "Sr2MgNi2", "space_group": "Immm", "property": "orbital make-up of the electronic states", "method": {"name": "r²SCAN, with Löwdin's projections of the states", "program": "our DFT code", "known_error": "In our tests on 61 crystals, our DFT code and VASP agreed within 0.05 eV on a centre and 1 point on a share nine times in ten, but another choice of orbitals often changes a share by 10 to 60% of itself, and typically moves a centre by 0.1 eV, or by 0.3 for an early metal's d and 0.7 for a metal's p."}, "notes": ["Our DFT code projects the states on free atoms' orbitals, made orthogonal by Löwdin's method, and our own script averages over energy, so counts and shares are approximate.", "A shell's centre is the mean energy of the middle 80% of its filled states, over all its element's atoms, and its marks are the means around their 10% and 90% points. Its count includes its share of the bonds, so a formally empty shell has one too.", "Energies are from the Fermi level, and states are counted down to −12 eV. A shell may have gaps between its marks, so its centre is a mean and needn't be a level. Weight in a distant band can pull a mark far out, and the centre too.", "Densities of states are of both spins, and are converged to about 5%, except beside narrow peaks and in dips. Those at the Fermi level are averaged over about 0.1 eV, so beside a steep edge they take in its tail.", "The rest of the states lies in shells that aren't named, such as most elements' outer s, or in no orbital, as between the atoms. Most metals' empty p shells aren't projected on, so their neighbours' counts and shares take in part of that weight.", "The empty d shell of Sr is projected on for the shares, and not for the counts.", "The d shell of Sr is wide enough to take in part of the neighbours' states, so its weight at the Fermi level can be too high."], "structure": {"cell": {"a": 4.303, "b": 5.867, "c": 9.541}, "sites": [["Sr", "4i", 0, 0, 0.3002], ["Mg", "2b", 0, 0.5, 0.5], ["Ni", "4g", 0, 0.2974, 0]], "relaxed_in": "r²SCAN", "starting_structure": "a calculated one from the Alexandria database"}, "values": {"filled_shells": {"Ni 3d": {"electrons_per_atom": 9.1, "centre_eV": -1.4, "lower_mark_eV": -2.0, "upper_mark_eV": -0.8}}, "states_at_the_fermi_level_per_eV_per_atom": 0.53, "mean_states_per_eV_per_atom_in_ranges_from_the_fermi_level": {"−1.5 to 0 eV": 1.76, "−0.3 to 0 eV": 0.5, "0 to 0.3 eV": 0.49, "0 to 1.5 eV": 0.71}, "shares_at_the_fermi_level_percent": {"Ni 3d": 35, "Sr 4d": 32, "the rest": 32}, "states_at_the_fermi_level_per_eV_per_atom_of_its_element": {"Sr 4d": 0.43, "Ni 3d": 0.47}}, "ground_state": {"method": "r²SCAN", "program": "our DFT code", "energy_above_hull_meV_per_atom": 141, "magnetic_order": "none"}, "notes_on_the_results": {"notes": ["Within 1.5 eV of the Fermi level the density of states, per eV and atom and averaged over about 0.1 eV, is highest (3.91) at −1.20 eV. It stays above half of that from −1.48 to −0.88 eV. Within 1.5 eV of the Fermi level it is lowest (0.45) at −0.35 eV."]}, "run_times": {"this_property": ["Our DFT code, r²SCAN single point with density of states, 2 runs (5 atoms, 9×9×9 k-mesh, 17×17×17 k-mesh for the density of states): 17 to 18 s each on 16 vCPUs (AMD EPYC).", "Of these, the runs added for the analysis of the shells (methods run: r²SCAN) used 4.8 vCPU-minutes.", "Of these, the runs added for the analysis of the Fermi level (methods run: r²SCAN) used 4.5 vCPU-minutes.", "A calculation may also rest on runs that weren't added for it."]}}